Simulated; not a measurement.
{"formula": "B4C", "space_group": "R-3m", "property": "relaxed structure and ground state", "method": {"name": "PBEsol", "program": "dft", "in_general": "The crystal is relaxed with density functional theory in a plane-wave PAW code, using PBEsol, a GGA functional, with spin. DFT starts from a learned potential's guess (PET-MAD or PET-OMat) where that lies near the starting structure, and from the starting structure too where the guess goes far. A few collinear magnetic orders are tried wherever a moment survives, and the relaxation keeps the starting symmetry unless such an order lowers it. All this is at 0 K, for perfectly ordered crystals, without zero-point energy, spin–orbit coupling, a Hubbard U or long-range dispersion forces.", "caveats": ["This is the ideal B₁₂(CCC) structure that was first published. Real boron carbide has mostly B₁₁C icosahedra and C–B–C chains, and a model of that is calculated apart."]}, "values": {"volume_Å3_per_atom": 7.32, "density_g_per_cm3": 2.51, "formation_energy_eV_per_atom": -0.029, "band_gap_eV": 1.46, "least_direct_gap_eV": 1.48, "magnetic_order": "none"}, "structure": {"cell": {"a": 5.617, "c": 12.06}, "sites": [["B", "18h", 0.1079, 0.8921, 0.3862], ["B", "18h", 0.1656, 0.8344, 0.1405], ["C", "3a", 0, 0, 0], ["C", "6c", 0, 0, 0.1104]], "relaxed_in": "PBEsol", "starting_structure": "a calculated one from the Materials Project", "before_relaxation": {"space_group": "R-3m", "cell": {"a": 5.634, "c": 12.077}, "sites": [["B", "18h", 0.108, 0.892, 0.3861], ["B", "18h", 0.1659, 0.8341, 0.1405], ["C", "3a", 0, 0, 0], ["C", "6c", 0, 0, 0.1099]]}}, "notes_on_the_results": {"notes": ["Relaxed B₄C: space group R-3m, 15 atoms in the primitive cell, 7.32 Å³ per atom, 2.51 g/cm³", "Neighbours: B1 has 6 B at 1.71 to 1.82 Å. B2 has 1 C at 1.65 Å and 5 B (2 at 1.75, 2 at 1.78 and 1 at 1.79 Å). C1 has 2 C at 1.33 Å (180° apart). C2 has 1 C at 1.33 Å and 3 B at 1.65 Å.", "Formation energy: −0.029 eV per atom, from α-rhombohedral B (space group R-3m) and graphite (space group P6_3/mmc).", "Magnetism: no moments survive from a start with parallel spins.", "Band gap (PBEsol): 1.46 eV, indirect, from a point near k = (0.34, 0, 0.31) to a point near k = (0.54, 0, 0.24). At their nearest, the two edges' k-points lie 0.25 Å⁻¹ apart. The least direct gap is 1.48 eV, at the zone-boundary point k = (0.5, 0, 0.5). Here k is in the reciprocal axes of the conventional cell."]}, "run_times": {"this_calculation": ["The learned potential PET-MAD, first guess at the structure, which DFT may not use (15 atoms): 11 s on 4 vCPUs (AMD EPYC).", "PBEsol single point, 2 runs (15 atoms): 3 s (80 k-points, spin-polarised) and 6 s (7×7×7 k-mesh) on 4 vCPUs (Intel Xeon).", "PBEsol relaxation (15 atoms, 80 k-points, 6 steps): 18 s on 4 vCPUs (Intel Xeon).", "PBEsol single point with band energies, 3 runs (15 atoms, 80 k-points): from 2 s (bands at 15 k-points) to 4 s (bands at 17 k-points) on 4 vCPUs (Intel Xeon), summing to 10 s.", "Together these used 3.2 vCPU-minutes."]}}